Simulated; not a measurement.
{"step": "CCHCHCCC* → CCHCHCC* + C*", "face": "Ru(10-11)", "about": "Part of a network of reactions for the thermal atomic layer deposition of Ru on itself. The slab was cut from the crystal at rev-vdW-DF2's lattice (a = 2.711, c = 4.276 Å), and is 6.5 Å thick, with its lowest 50% of atoms held. In rev-vdW-DF2 its surface energy is 10% above that of the lowest face that was tried, (0001). In rev-vdW-DF2's tests of this slab with Cl, CO and an adatom, a finer k-mesh than the energies' moved an energy of adsorption by up to 0.02 eV (1.0%), a wider cell (where the site was the same) by 0.008 eV (0.4%), and more held layers by 0.09 eV (4.8%), where the percentages are of those energies' mean size.", "method": "Plane-wave PAW DFT in our DFT code. rev-vdW-DF2 made the structures and vibrations, from starts that learned potentials proposed, and r²SCAN+rVV10, optB88-vdW and RPBE are single points on those structures. optB88-vdW is close kin to rev-vdW-DF2, so their agreement shows little, and RPBE has no dispersion, so it binds large fragments too weakly. A star marks what is adsorbed. Each fragment is alone in its cell on a clean face, where a film that grows is crowded and rough. Energies are electronic, with no zero-point energy unless they say so. The slab is Ru56, with its lowest 28 atoms held, in a cell of 0.93 nm² by 22.5 Å, with a dipole correction. Its k-mesh is 2×2 shifted for structures and 3×3 for energies, which are extrapolated from a Gaussian smearing of 0.2 eV. Each energy had a search for lower electronic states. rev-vdW-DF2's also tested for a magnet, and the other methods have spin only where it found one. Wavenumbers are with the slab held still, so by the reduced mass the stretch of a bond to one of its atoms is too low, by up to about half where that atom is much the lighter. Reactants and products are each at their lowest found, and apart, from runs that aren't among those timed here. Atoms count as bonded within 1.22 times the sum of their covalent radii plus 0.1 Å, and hollows of different stacking aren't told apart.", "search": "The learned potential PET-MAD began 18 scans and 40 guesses with the bonds half made, and refined the lowest, which it also tried at 24 other places. Another learned potential climbed from 32 copies of the lowest tops. DFT tried 4 of the lowest paths, and a lower one may exist. Moves between sites and conformers are taken to be faster than the step. One calculator jumped between all these structures, which is the likely cause of any warning on its trajectory's energy.", "known_errors": ["Against 15 barriers of small molecules on Ru, Rh, Ir and NiAl, derived from measurements (three are those of functionals that match molecular beams, one of them RPBE), the mean absolute error was 0.41 eV (46% of the mean size) in rev-vdW-DF2, 0.50 (55%) in r²SCAN+rVV10, 0.35 (39%) in optB88-vdW and 0.16 (18%) in RPBE. On average rev-vdW-DF2 put the 7 from the gas 0.56 eV (77%) too low, the 5 splittings on the surface 0.29 eV (31%) too low and the 3 recombinations 0.28 eV (22%) too high. In rev-vdW-DF2, 29 differences between them of over 0.2 eV (0.87 on average) were 58% off, and 86% had the right sign. So rev-vdW-DF2 missed our pass mark (0.2 eV and 25%, with differences under 50% off and 85% right in sign). RPBE met it. Trends between faces are barely tested. No measured case had a halogen, a precursor or a large ligand, or was on Mo or a silicide.", "A random 162 steps were searched again on PET-MAD alone, about three times as hard and from another seed. In rev-vdW-DF2 its top was over 0.1 eV lower (about 14% of a typical barrier) in 24, and that much higher in 11. Only 10 of the lower ones were converged saddles that lead to the products, and those were at most 0.5 eV lower.", "As a test of the program alone, VASP made r²SCAN+rVV10 single points on the same structures for 1099 steps of smaller fragments without spin. Its barriers differed from our DFT code's by a mean 0.004 eV (0.6% of their mean size), and by at most 0.03."], "outcome": "The top is a saddle that was converged on DFT's forces, with a negative curvature along its mode. DFT relaxations from its two sides gave the structures before and after it. Those could stop at 0.05 eV/Å, so either may be a shelf and no true minimum.", "top_above_the_reactants_eV": {"rev-vdW-DF2": 1.19, "r²SCAN+rVV10": 1.17, "optB88-vdW": 1.28, "RPBE": 1.22, "range": "0.11 eV, 9% of their mean size (0.11 eV without RPBE)"}, "reaction_energy_eV": {"rev-vdW-DF2": -0.28, "r²SCAN+rVV10": -0.35, "optB88-vdW": -0.3, "RPBE": -0.38, "range": "0.10 eV, 31% of their mean size (0.07 eV without RPBE)", "signs": "agree"}, "rates": {"about": "By transition-state theory, at kT/h over the highest in free energy of the top and the two sides, with no tunnelling, diffusion or count of equivalent paths. Where two fragments meet, a constant is per site, and is to be multiplied by both coverages. The adsorbate's atoms vibrate harmonically on a rigid slab, with imaginary modes and those under 50 cm⁻¹ raised to that, which understates the entropy of what is loosely bound.", "°C": [200, 300, 400], "forward": {"rev-vdW-DF2_zero_point_change_to_the_top_eV": -0.06, "rev-vdW-DF2_prefactor_over_the_top_at_300_°C_per_s": "7.7e+12", "log10_rate_constant_per_s": {"rev-vdW-DF2": [0.8, 3.0, 4.5], "r²SCAN+rVV10": [1.0, 3.1, 4.6], "optB88-vdW": [-0.2, 2.2, 3.8], "RPBE": [0.5, 2.7, 4.2], "range": [1.2, 0.9, 0.8], "range_without_RPBE": [1.2, 0.9, 0.8]}}, "backward": {"rev-vdW-DF2_zero_point_change_to_the_top_eV": -0.03, "rev-vdW-DF2_prefactor_over_the_top_at_300_°C_per_s": "5.0e+12", "log10_rate_constant_per_s": {"rev-vdW-DF2": [-2.7, 0.0, 1.9], "r²SCAN+rVV10": [-3.2, -0.4, 1.5], "optB88-vdW": [-3.9, -0.9, 1.1], "RPBE": [-4.1, -1.1, 0.9], "range": [1.4, 1.1, 1.0], "range_without_RPBE": [1.2, 0.9, 0.8]}}}, "in_rev-vdW-DF2": {"apart": {"CCHCHCCC*": "C to 4 Ru (×2); C to 2 Ru (×2); C to 1 Ru (×2)", "C*": "C to 5 Ru", "CCHCHCC*": "C to 4 Ru; C to 2 Ru; C to 3 Ru"}, "along_the_path": {"before": {"eV_against_the_top_on_the_structures_mesh": -1.2, "parting_C1–C2_Å": 1.36, "bonded": "C to 4 Ru (×2); C to 2 Ru (×2); C to 1 Ru (×2)"}, "top": {"eV_against_the_top_on_the_structures_mesh": 0.0, "parting_C1–C2_Å": 1.92, "bonded": "C to 5 Ru; C to 3 Ru; C to 2 Ru; C to 1 Ru (×2); C to 4 Ru"}, "after": {"eV_against_the_top_on_the_structures_mesh": -0.42, "parting_C1–C2_Å": 2.57, "bonded": "C to 5 Ru; C to 3 Ru; C to 2 Ru; C to 1 Ru (×2); C to 4 Ru"}}, "at_the_top": {"bonds_to_the_slab_Å": {"C1–Ru(s)": [2.0, 2.01, 2.1, 2.1, 2.49], "C2–Ru(s)": [2.02, 2.23, 2.26], "C3–Ru(s)": [2.1, 2.24], "C4–Ru(s)": [2.32], "C6–Ru(s)": [2.25], "C8–Ru(s)": [2.07, 2.1, 2.2, 2.23]}, "own_bonds_Å": {"C1–C2": 1.92, "C2–C3": 1.35, "C3–C4": 1.43, "C4–H5": 1.09, "C4–C6": 1.43, "C6–H7": 1.09, "C6–C8": 1.44}, "bader_charge_e": -1.7, "bader_charges_e": {"C1": -0.65, "C2": -0.26, "C3": -0.31, "C4": -0.03, "H5": 0.08, "C6": -0.06, "H7": 0.07, "C8": -0.54}, "work_function_eV": {"clean": 5.2, "with_it": 4.67}, "d_band_centre_of_the_bonded_atoms_when_clean_eV": -1.43, "largest_move_of_a_slab_atom_Å": 0.19, "wavenumbers_cm-1": "450i 207 214 270 300 316 392 399 420 440 470 510 530 704 780 846 898 1044 1130 1296 1321 1577 3065 3088", "structure_Å": "C1 0.00 0.00 0.52; C2 1.73 0.15 1.32; C3 2.52 -0.90 1.61; C4 3.18 -1.98 2.29; H5 2.67 -2.58 3.04; C6 4.58 -2.05 2.04; H7 5.23 -2.70 2.63; C8 5.04 -1.27 0.92; Ru(s) -0.19 0.01 -1.97; Ru(s) 1.36 -1.40 -0.25; Ru(s) 1.34 1.46 -0.18; Ru(s) -1.31 -1.44 0.05; Ru(s) -1.37 1.39 0.03; Ru(s) 3.62 0.03 0.09; Ru(s) 3.60 -2.80 0.16; Ru(s) 6.21 -2.70 -0.28; Ru(s) 6.20 -0.02 -0.25"}}, "run_times": ["a search for a fragment's poses with the learned potential PET-MAD (64 atoms): 564 s on 16 vCPUs (Intel Xeon).", "a search for a step's saddles with the learned potential PET-MAD (64 atoms): 553 s on 16 vCPUs (AMD EPYC).", "rev-vdW-DF2 search for a saddle and its ends in our DFT code, with the learned potential PET-MAD choosing the steps, 2 runs (64 atoms): 310 to 443 s each on 16 vCPUs (AMD EPYC, Intel Xeon).", "rev-vdW-DF2 relaxation of a slab in our DFT code (56 atoms): 27 s on 16 vCPUs (AMD EPYC).", "rev-vdW-DF2 single point on a slab in our DFT code, with a search for lower electronic states, 3 runs (56 to 64 atoms): 19 to 703 s each on 16 vCPUs (AMD EPYC, Intel Xeon).", "r²SCAN+rVV10 single point on a slab in our DFT code, with a search for lower electronic states, 2 runs (56 to 64 atoms): 134 to 288 s each on 16 vCPUs (AMD EPYC, Intel Xeon).", "optB88-vdW single point on a slab in our DFT code, with a search for lower electronic states, 2 runs (56 to 64 atoms): 45 to 118 s each on 16 vCPUs (AMD EPYC, Intel Xeon).", "RPBE single point on a slab in our DFT code, with a search for lower electronic states, 2 runs (56 to 64 atoms): 65 to 67 s each on 16 vCPUs (Intel Xeon).", "searches for saddles and their ends with a learned potential, and not DFT (64 atoms): 15 s on one shared H100.", "rev-vdW-DF2 force constants of an adsorbate by finite differences in our DFT code, 2 runs (64 atoms): 329 to 372 s each on 16 vCPUs (AMD EPYC, Intel Xeon)."]}